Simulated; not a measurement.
{"formula": "LiTaS2", "space_group": "P6_3/mmc", "property": "Bader charges", "method": {"name": "r²SCAN, with Bader's analysis of the density", "program": "our DFT code", "known_error": "In our tests on over 100 crystals, our DFT code's and VASP's mean charges of an element differed by 0.01 e in the median, and by about 0.3 e at most, in perchlorates, where our DFT code's match a calculation with all the electrons."}, "notes": ["A Bader charge is not an oxidation state: in a salt it's usually smaller, and in an alloy it also counts how the atoms share the space.", "Our own script averages the atoms' charges, and gives any maximum of the density on a bond between two like atoms of a non-metal or metalloid to those atoms.", "The values leave out spin–orbit coupling."], "values": {"mean_charges_e": {"Li": 0.89, "Ta": 1.6, "S": -1.25}, "mean_basin_volumes_Å3": {"Li": 3.4, "Ta": 13.6, "S": 22.9}}, "structure": {"cell": {"a": 3.348, "c": 12.914}, "sites": [["Li", "2a", 0, 0, 0], ["Ta", "2b", 0, 0, 0.25], ["S", "4f", "1/3", "2/3", 0.1283]], "relaxed_in": "r²SCAN", "starting_structure": "a calculated one from the Materials Project"}, "ground_state": {"method": "r²SCAN", "program": "our DFT code", "energy_above_hull_meV_per_atom": 0, "magnetic_order": "none"}, "notes_on_the_results": {"notes": ["The remaining notes are on the crystal's structure and ground state.", "At its size, the gap in r²SCAN is typically 20 to 40% too narrow, by our tests, and can be under half the real one."]}, "run_times": {"this_property": ["Our DFT code, r²SCAN single point with Bader charges (8 atoms, 363 k-points): 9 s on 4 vCPUs (Intel Xeon)."]}}